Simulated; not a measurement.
{"material": "V(110) on TiN(110) (rock salt structure)", "family": "metal films on conducting carbides and nitrides", "design": {"metal": "V(110)", "substrate": "TiN(110)"}, "interface": "V(110) on TiN(110) (rock salt structure)", "metal_structure": "bcc", "model": "A clean film on a clean face, at 0 K. It is strained to a common cell with at least six of its atoms to a layer, and never to a smaller one or a multiple of that, even where the two lattices match, so it usually meets the face at many different sites. The work of adhesion is the work to part them, or twice the metal's surface energy if that is less. The contact angle follows from it by the Young–Dupré equation.", "method": "r²SCAN+rVV10 with PAW at 450 eV, in the DFT code. The learned potential PET-MAD searched for the face's reconstruction and the film's placing, and DFT relaxed the lowest that it found, with the ceramic's lower half held and the film's outer layers rigid. There is no dipole correction. Each material's crystal and surface energy, and an insulator's band edges, were calculated once beforehand, and aren't among this design's timed runs.", "check_against_measurements": {"summary": "The work of adhesion was compared with published wetting, mostly read at second hand (Samsonov 1980, Xiao 1996, Nicholas 1998, Frage 2002, and others). Nearly all is of liquid drops, whose works were divided by 0.78, the median ratio of the liquids' measured tensions to the calculated surface energies. Only six pairs on these crystals were scored, too few for a verdict. Changes between Ag, Cu, Co and Ni on TiN were 0.89 J/m² off, against 1.68 for predicting none. The one change of substrate was 2.7 J/m² off, against a single doubtful angle for Co on ZrN, so the least change is supported only for a change of metal. On TiN and TiC, Ag, Cu, Co and Sn came out 0.5 to 1.2 J/m² too high. Pairs that reacted in the laboratory or were disputed were left out, though some are allowed here, such as Co on TiC. The angle was not scored, and the height is unchecked. Those six are all on the rock salt structure. Two that were found later, Cu on Mo₂C and Ag on Ti₂SnC, were missed by 0.1 and 0.2 J/m². The second was calculated to wet fully, so its value is just twice silver's surface energy. The other structures are unchecked, as are films of Sb, Bi and compounds.", "properties": {"work of adhesion": {"bar": "missed, with an error in a change of 1.30 J/m² where at most 0.45 was allowed, on 4 independent changes where 8 were needed", "least_change_taken_as_resolved": "1.5 J/m²"}}}, "caution": "Some of these results are doubtful; see the notes after them.", "work_of_adhesion_J_per_m2": 4.47, "work_to_part_J_per_m2": 4.47, "work_to_part_before_sides_relax_J_per_m2": 5.89, "work_to_part_by_PET_MAD_J_per_m2": 4.19, "given_back_as_sides_relax_J_per_m2": {"film": 0.73, "ceramic": 0.69}, "contact_angle_degrees": 58, "metal_surface_energy_J_per_m2": 2.92, "ceramic_surface_energy_mean_of_both_faces_J_per_m2": 3.23, "first_layer_above_highest_ceramic_atom_angstrom": 1.4, "first_layer_to_nearest_ceramic_atom": {"V–Ti": {"least_angstrom": 2.42, "mean_angstrom": 2.59, "film_atoms": 6, "film_atoms_near_the_least": 5, "near_means_within_angstrom": 0.35}, "V–N": {"least_angstrom": 2.07, "mean_angstrom": 2.29, "film_atoms": 6, "film_atoms_near_the_least": 5, "near_means_within_angstrom": 0.35}}, "in_the_top_angstrom_of_a_cell_of_the_bare_face": "1 N and 1 Ti", "area_angstrom2": 37.9, "film_principal_strains": [0.004, 0.004], "angle_as_laid_between_film_shortest_in_plane_bond_and_face_shortest_repeat_degrees": 15.8, "k_mesh": [5, 4, 1], "structure_relaxed_by_PET_MAD": {"cell_angstrom": [[2.988, 4.225, 0.0], [-5.975, 4.225, 0.0], [0.0, 0.0, 26.774]], "elements": ["Ti", "Ti", "Ti", "N", "N", "N", "Ti", "Ti", "Ti", "N", "N", "N", "Ti", "Ti", "Ti", "N", "N", "N", "Ti", "Ti", "Ti", "N", "N", "N", "Ti", "Ti", "Ti", "N", "N", "N", "Ti", "Ti", "Ti", "N", "N", "N", "V", "V", "V", "V", "V", "V", "V", "V", "V", "V", "V", "V", "V", "V", "V", "V", "V", "V", "V", "V", "V", "V", "V", "V"], "positions_angstrom": [[-1.494, 6.337, 5.639], [-4.482, 6.337, 5.639], [-1.494, 2.112, 5.639], [-1.494, 4.226, 5.5], [-4.482, 4.226, 5.5], [1.494, 4.226, 5.5], [-2.988, 4.225, 6.86], [2.987, 4.225, 6.86], [-0.001, 4.225, 6.86], [-2.988, 6.338, 6.949], [-0.0, 2.112, 6.949], [-0.0, 6.338, 6.949], [-1.494, 6.338, 8.447], [1.494, 2.113, 8.447], [-1.494, 2.113, 8.447], [-1.494, 4.225, 8.447], [-4.482, 4.225, 8.447], [1.494, 4.225, 8.447], [-2.993, 4.21, 9.928], [-0.002, 0.0, 9.954], [0.001, 4.242, 9.928], [-2.984, 6.335, 9.982], [-0.002, 2.114, 9.981], [-2.988, 2.112, 9.972], [-1.51, 6.325, 11.523], [1.492, 2.112, 11.531], [-1.488, 2.124, 11.523], [-1.495, 4.223, 11.391], [-4.509, 4.213, 11.432], [1.518, 4.234, 11.432], [-2.992, 4.195, 12.746], [-2.991, 8.45, 12.887], [-0.001, 4.249, 12.746], [-3.019, 6.27, 12.959], [0.033, 2.176, 12.958], [-2.984, 2.112, 13.412], [0.455, 4.975, 15.065], [1.959, 6.922, 14.649], [-0.435, 7.696, 15.067], [-2.977, 8.439, 15.339], [-1.946, 5.75, 14.643], [-1.494, 10.554, 14.484], [0.993, 3.482, 17.038], [2.471, 5.681, 17.042], [0.012, 6.343, 17.037], [-2.441, 7.011, 17.055], [1.503, 8.456, 16.962], [-0.969, 9.213, 17.025], [0.511, 4.94, 19.17], [2.005, 7.052, 19.17], [-0.485, 7.756, 19.17], [-2.975, 8.46, 19.17], [-1.979, 5.644, 19.17], [-1.481, 10.573, 19.17], [1.009, 3.531, 21.274], [2.502, 5.644, 21.274], [0.013, 6.348, 21.274], [-2.477, 7.052, 21.274], [1.507, 8.46, 21.274], [-0.983, 9.165, 21.274]]}, "structure_relaxed_by_DFT": {"cell_angstrom": [[2.988, 4.225, 0.0], [-5.975, 4.225, 0.0], [0.0, 0.0, 26.774]], "elements": ["Ti", "Ti", "Ti", "N", "N", "N", "Ti", "Ti", "Ti", "N", "N", "N", "Ti", "Ti", "Ti", "N", "N", "N", "Ti", "Ti", "Ti", "N", "N", "N", "Ti", "Ti", "Ti", "N", "N", "N", "Ti", "Ti", "Ti", "N", "N", "N", "V", "V", "V", "V", "V", "V", "V", "V", "V", "V", "V", "V", "V", "V", "V", "V", "V", "V", "V", "V", "V", "V", "V", "V"], "positions_angstrom": [[-1.494, 6.337, 5.639], [-4.482, 6.337, 5.639], [-1.494, 2.112, 5.639], [-1.494, 4.226, 5.5], [-4.482, 4.226, 5.5], [1.494, 4.226, 5.5], [-2.988, 4.225, 6.86], [2.987, 4.225, 6.86], [-0.001, 4.225, 6.86], [-2.988, 6.338, 6.949], [-0.0, 2.112, 6.949], [-0.0, 6.338, 6.949], [-1.494, 6.338, 8.447], [1.494, 2.113, 8.447], [-1.494, 2.113, 8.447], [-1.494, 4.225, 8.447], [-4.482, 4.225, 8.447], [1.494, 4.225, 8.447], [-2.983, 4.22, 9.947], [0.0, -0.0, 9.984], [-0.004, 4.23, 9.947], [-2.981, 6.334, 9.96], [-0.006, 2.116, 9.96], [-2.988, 2.112, 9.958], [-1.513, 6.324, 11.5], [1.495, 2.113, 11.504], [-1.476, 2.125, 11.499], [-1.494, 4.224, 11.389], [-4.501, 4.212, 11.424], [1.514, 4.238, 11.424], [-2.992, 4.205, 12.749], [-2.988, 8.452, 12.891], [0.005, 4.245, 12.747], [-3.02, 6.278, 12.95], [0.035, 2.172, 12.949], [-2.985, 2.111, 13.449], [0.483, 4.961, 15.048], [1.926, 6.939, 14.632], [-0.462, 7.711, 15.05], [-2.978, 8.444, 15.314], [-1.911, 5.742, 14.624], [-1.492, 10.563, 14.418], [0.99, 3.474, 16.964], [2.454, 5.674, 16.997], [0.011, 6.347, 16.994], [-2.434, 7.021, 17.002], [1.5, 8.46, 16.903], [-0.975, 9.224, 16.956], [0.506, 4.944, 19.037], [2.0, 7.057, 19.037], [-0.49, 7.761, 19.037], [-2.98, 8.465, 19.037], [-1.984, 5.648, 19.037], [-1.486, 10.578, 19.037], [1.004, 3.536, 21.141], [2.498, 5.648, 21.141], [0.008, 6.352, 21.141], [-2.482, 7.057, 21.141], [1.502, 8.465, 21.141], [-0.988, 9.169, 21.141]]}, "notes_on_the_results": {"warnings": ["The ceramic's top, from which the height is taken, is at its highest N, and 0.55 Å above the bare face's. Of the atoms in its outer 1 Å, 1 of 3 N has risen by 0.55 Å and 1 of 3 Ti has risen by 0.12 Å. The rest have kept their heights within 0.1 Å."]}, "run_times": ["search of a film's placings with PET-MAD (60 atoms): 41 s on 16 vCPUs (AMD EPYC).", "r²SCAN+rVV10 relaxation of a slab, 5 runs (24 to 60 atoms): 36 to 418 s each on 16 vCPUs (AMD EPYC, Intel Xeon)."]}